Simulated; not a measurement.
{"formula": "Pd12Cu3Au", "space_group": "P4/mmm", "property": "magnetic ground state among collinear orders", "method": {"name": "r²SCAN", "program": "dft", "known_error": "On metals with no moment on V to Ni or in an f shell in our tests, it told rightly whether a magnet has a net moment or is an antiferromagnet in 4 of 7, gave moments to 7 of 18 that have no magnetic order, and made weak magnets' moments several times too large. Its competing phases and elements may have used any of our builds. Put on one zero, their energies agreed within 0.13 meV per atom in nine of ten, but about one magnetic run in fifty ended in another state."}, "notes": ["The values leave out spin–orbit coupling."], "structure": {"cell": {"a": 3.873, "c": 15.454}, "sites": [["Pd", "1a", 0, 0, 0], ["Pd", "1b", 0, 0, 0.5], ["Pd", "2g", 0, 0, 0.2445], ["Pd", "4i", 0, 0.5, 0.1224], ["Pd", "4i", 0, 0.5, 0.367], ["Cu", "1c", 0.5, 0.5, 0], ["Cu", "2h", 0.5, 0.5, 0.245], ["Au", "1d", 0.5, 0.5, 0.5]], "relaxed_in": "r²SCAN", "starting_structure": "a calculated one from the Alexandria database"}, "values": {"magnetic_order": "none", "kind_of_order_is_decided_in_this_method": true, "net_moment_μB_per_formula_unit": 0.0}, "ground_state": {"method": "r²SCAN", "program": "dft", "energy_above_hull_meV_per_atom": 2}, "notes_on_the_results": {"notes": ["No lower state came from starting with parallel or opposed spins. The first, coarse run had moments, which died in the relaxation."]}}